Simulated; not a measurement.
{"formula": "SrMnOS", "space_group": "Cmc2_1", "property": "orbital make-up of the electronic states", "method": {"name": "r²SCAN, with Löwdin's projections of the states", "program": "our DFT code", "known_error": "In our tests on 61 crystals, our DFT code and VASP agreed within 0.05 eV on a centre and 1 point on a share nine times in ten, but another choice of orbitals often changes a share by 10 to 60% of itself, and typically moves a centre by 0.1 eV, or by 0.3 for an early metal's d and 0.7 for a metal's p."}, "notes": ["Our DFT code projects the states on free atoms' orbitals, made orthogonal by Löwdin's method, and our own script averages over energy, so counts and shares are approximate.", "A shell's centre is the mean energy of the middle 80% of its filled states, over all its element's atoms, and its marks are the means around their 10% and 90% points. Its count includes its share of the bonds, so a formally empty shell has one too.", "What a shell has below the lowest energy that is counted, as in the 2s bands of N, O and F, is left out, so its count can be short.", "Energies are from the valence-band top, and states are counted down to −12 eV. A shell may have gaps between its marks, so its centre is a mean and needn't be a level. Weight in a distant band can pull a mark far out, and the centre too.", "The shares of the highest filled and the lowest empty state are means over any states that are degenerate with them. Those within 0.3 eV can differ, since a flatter band nearby can outweigh that state.", "The rest of the states lies in shells that aren't named, such as most elements' outer s, or in no orbital, as between the atoms. Most metals' empty p shells aren't projected on, so their neighbours' counts and shares take in part of that weight.", "The empty d shell of Sr is projected on for the shares, and not for the counts.", "The d shell of Sr is wide enough to take in part of the neighbours' states, so its weight in the filled states can be too high.", "The remaining notes are on the crystal's structure and ground state.", "r²SCAN can choose the wrong magnetic order, or give one to a crystal that really has none."], "caution": "The crystal's structure or ground state is in some doubt; see the notes after the results.", "structure": {"cell": {"a": 3.963, "b": 13.534, "c": 6.007}, "sites": [["Sr", "4a", 0, 0.1576, 0], ["Mn", "4a", 0, 0.4367, 0.0796], ["O", "4a", 0, 0.4396, 0.4113], ["S", "4a", 0, 0.1657, 0.4968]], "relaxed_in": "r²SCAN", "starting_structure": "a calculated one from the Open Quantum Materials Database"}, "values": {"filled_shells": {"Mn 3d": {"electrons_per_atom": 5.3, "centre_eV": -1.85, "lower_mark_eV": -4.0, "upper_mark_eV": -0.2}, "O 2p": {"electrons_per_atom": 5.3, "centre_eV": -3.27, "lower_mark_eV": -4.6, "upper_mark_eV": -0.7}, "S 3p": {"electrons_per_atom": 5.3, "centre_eV": -2.58, "lower_mark_eV": -3.8, "upper_mark_eV": -0.7}}, "shares_within_0.3_eV_of_the_valence_band_top_percent": {"Mn 3d": 56, "O 2p": 21, "S 3p": 16, "Sr 4d": 3, "the rest": 4}, "shares_within_0.3_eV_of_the_conduction_band_bottom_percent": {"Mn 3d": 47, "Sr 4d": 29, "O 2p": 2, "S 3p": 1, "the rest": 22}, "shares_of_the_highest_filled_state_percent": {"Mn 3d": 55, "O 2p": 21, "S 3p": 19, "Sr 4d": 2, "the rest": 4}, "shares_of_the_lowest_empty_state_percent": {"Mn 3d": 52, "Sr 4d": 34, "O 2p": 1, "the rest": 13}}, "ground_state": {"method": "r²SCAN", "program": "our DFT code", "energy_above_hull_meV_per_atom": 4, "magnetic_order": "antiferromagnetic"}, "notes_on_the_results": {"notes": ["The remaining notes are on the crystal's structure and ground state.", "Without a U, the gap in r²SCAN of a compound with moments on an open d shell can be several times too narrow."]}, "run_times": {"this_property": ["Our DFT code, r²SCAN single point with density of states, 2 runs (16 atoms, 4×4×4 k-mesh, 576-point k-mesh for the density of states, spin-polarised): 82 to 85 s each on 16 vCPUs (AMD EPYC).", "Of these, the runs added for the analysis of the shells (methods run: r²SCAN) used 23 vCPU-minutes.", "Of these, the runs added for the analysis of the band edges (methods run: r²SCAN) used 22 vCPU-minutes.", "A calculation may also rest on runs that weren't added for it."]}}